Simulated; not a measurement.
{"formula": "Ti3Co2Ni", "space_group": "P4/mmm", "property": "Bader charges", "method": {"name": "r²SCAN, with Bader's analysis of the density", "program": "our DFT code", "known_error": "In our tests on over 100 crystals, our DFT code's and VASP's mean charges of an element differed by 0.01 e in the median, and by about 0.3 e at most, in perchlorates, where our DFT code's match a calculation with all the electrons."}, "notes": ["A Bader charge is not an oxidation state: in a salt it's usually smaller, and in an alloy it also counts how the atoms share the space.", "Our own script averages the atoms' charges, and gives any maximum of the density on a bond between two like atoms of a non-metal or metalloid to those atoms.", "Electrons between the atoms, as in an electride, count as an atom's unless the density has a maximum there.", "The remaining notes are on the crystal's structure and ground state.", "r²SCAN puts the magnetic metals Cr, Fe and Co too low in energy beside many of their compounds, so one that has been made can seem unstable, most of all where that element is among its competing phases.", "r²SCAN can give a metal moments that are too large, or that the real one lacks, and can choose the wrong order."], "structure": {"cell": {"a": 2.994, "c": 8.933}, "sites": [["Ti", "1a", 0, 0, 0], ["Ti", "2g", 0, 0, 0.3326], ["Co", "2h", 0.5, 0.5, 0.1686], ["Ni", "1d", 0.5, 0.5, 0.5]], "relaxed_in": "r²SCAN", "starting_structure": "a calculated one from the Alexandria database"}, "values": {"mean_charges_e": {"Ti": 1.32, "Co": -1.3, "Ni": -1.36}, "mean_basin_volumes_Å3": {"Ti": 10.0, "Co": 16.7, "Ni": 16.7}}, "ground_state": {"method": "r²SCAN", "program": "our DFT code", "energy_above_hull_meV_per_atom": 31, "magnetic_order": "antiferromagnetic"}, "run_times": {"this_property": ["Our DFT code, r²SCAN single point with Bader charges (12 atoms, 576 k-points, spin-polarised): 41 s on 16 vCPUs (AMD EPYC)."]}}